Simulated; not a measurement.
{"formula": "Tl2MnAcCl8", "space_group": "P-1", "property": "magnetic ground state among collinear orders", "method": {"name": "r²SCAN+U+rVV10 (U = 1.7 eV on Mn)", "program": "dft", "known_error": "On oxides and halides with a U in our tests, it told rightly whether a magnet has a net moment or is an antiferromagnet in 158 of 184, missed measured ordered moments by 0.3 μB on average, and gave an order to 10 of 11 that really have none."}, "notes": ["The moments are spins alone, and a site's is that within a sphere whose radius is about 0.4 of its atom's shortest bond.", "A label such as Cl3 counts that element's sites, in the structure's order.", "The values with spin–orbit coupling rest on a further run, with no atom moved and the spins started along c. All the others leave it out.", "In our tests on five chlorides and bromides, the gap in r²SCAN with a U was up to 1.5 eV too narrow."], "caution": "Some of these results are doubtful; see the notes after them.", "structure": {"cell": {"a": 6.164, "b": 7.001, "c": 8.15, "alpha": 77.48, "beta": 79.91, "gamma": 77.46}, "sites": [["Tl", "2i", 0.4056, 0.4318, 0.8121], ["Mn", "1a", 0, 0, 0], ["Ac", "1b", 0, 0, 0.5], ["Cl", "2i", -0.0404, 0.2636, 0.7544], ["Cl", "2i", 0.094, 0.2456, 0.1697], ["Cl", "2i", 0.3562, 0.9097, 0.8909], ["Cl", "2i", 0.4495, 0.7653, 0.4967]], "relaxed_in": "r²SCAN+U+rVV10 (U = 1.7 eV on Mn)", "starting_structure": "a calculated one from the Alexandria database"}, "values": {"magnetic_order": "antiferromagnetic", "kind_of_order_is_decided_in_this_method": false, "net_moment_μB_per_formula_unit": 0.0, "site_moments_μB": {"Mn": [3.72, -3.72], "Cl3": [0.04, -0.04]}, "with_spin_orbit": {"sizes_of_spin_moments_μB": {"Mn": 3.72}}, "without_it_on_the_same_k_points": {"sizes_of_spin_moments_μB": {"Mn": 3.72}}, "list_of_orders": [{"order": "the ground state's order (spins opposed in none of the Mn–Mn pairs at 6.16 Å, all at 7.00 Å and all at 8.15 Å)", "energy_meV_per_magnetic_atom": -0.4}, {"order": "spins opposed in none of the Mn–Mn pairs at 6.16 Å, all at 7.00 Å and none at 8.15 Å", "energy_meV_per_magnetic_atom": -0.3}, {"order": "spins opposed in all of the Mn–Mn pairs at 6.16 Å, all at 7.00 Å and all at 8.15 Å", "energy_meV_per_magnetic_atom": -0.2}, {"order": "spins opposed in all of the Mn–Mn pairs at 6.16 Å, all at 7.00 Å and none at 8.15 Å", "energy_meV_per_magnetic_atom": -0.2}, {"order": "parallel spins", "energy_meV_per_magnetic_atom": 0}]}, "ground_state": {"method": "r²SCAN+U+rVV10", "program": "dft", "energy_above_hull_meV_per_atom": 121}, "notes_on_the_results": {"notes": ["By their coarse meshes of k-points, the list's energies can be several meV off.", "The lowest orders that were compared lie within 1 meV per magnetic atom of each other, so in this method the crystal would order only below about 10 K, if at all, unless other pairs of spins couple more strongly.", "The crystal's relaxation moved far from the starting structure.", "The magnetic order is undecided, since the lowest states are too close to rank with confidence. One of them has a net moment of 4.0 μB per formula unit, and the values are for another. Spins are parallel out to 6.16 Å, and opposed in all of the Mn–Mn pairs at 7.00 Å and in all at 8.15 Å. The spins form alternating (011) layers, 5.7 Å apart. With its spins parallel, the net moment is 4.00 μB per formula unit, which counts the spin outside the spheres too.", "This is the lowest state found from 12 collinear starts. The list's distances and energies, per Mn, are from rougher runs with fewer k-points, on the structure relaxed from parallel spins. With the full k-points, and relaxed only where that promised a gain, this state lies 0.3 meV per Mn below parallel spins. Relaxing this order promised next to no gain, so its structure is the one to which the parallel start relaxed. The gap depends on the order: in r²SCAN+U+rVV10 and on the same k-points, another state, with a net moment of 4.0 μB per formula unit, has a gap that is 0.10 eV narrower. The list leaves out further states, from −0.2 up.", "The electrons with a U may settle in several states, and this is the lowest that a search found in this cell."]}}